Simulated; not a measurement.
{"formula": "SiP2S6", "space_group": "R3", "property": "one free layer's structure and bands, and the energy to peel it off the crystal", "method": {"name": "r²SCAN+rVV10, with HSE06 for the gap that is marked so", "program": "dft", "known_error": "In our tests its exfoliation energies lay within the wide scatter of measurements for three crystals and 35% under the one measurement for a fourth, the gaps of 11 monolayers were on average a fifth narrower than tunnelling spectra give on a substrate (which itself narrows them), and the ionisation energies of three dichalcogenides were within 0.15 eV of the usual values on a substrate, so that with the narrow gaps their affinities came out 0.4 to 0.6 eV too large, while wide-gap BN's ionisation energy was 1.5 eV too small. Those tests were all without HSE06."}, "notes": ["The layer's values leave out spin–orbit coupling.", "The shortest contact between the crystal's layers is S–S.", "The layer was relaxed with about 14 Å of vacuum between its images, keeping its symmetry, and wasn't tested for distortions or unstable vibrations. Its cell is converged to about 0.3% by its stress, with any steps made between relaxations in fixed cells.", "The space group and the ground state are the bulk crystal's, as are the sizes of the errors in the later notes, though their warnings about the method hold for the layer too.", "The remaining notes are on the crystal's structure and ground state.", "The gap in r²SCAN+rVV10 is typically 20 to 30% too narrow, by our tests."], "caution": "Some of these results are doubtful; see the notes after them.", "values": {"exfoliation_energy_meV_per_Å2": 17.4, "exfoliation_energy_meV_per_atom": 57, "layer_band_gap_eV": 2.2, "layer_gap_is_direct": null, "layer_least_direct_gap_eV": 2.23, "layer_least_direct_gap_at": "K", "layer_band_gap_hse06_eV": 2.82, "layer_ionisation_energy_eV": 6.4, "layer_electron_affinity_eV": 4.2, "layer_magnetic_order": "none", "layer_thickness_between_outermost_nuclei_Å": 3.09, "layer_strain_when_freed_percent": 0.2, "layer_spacing_in_the_crystal_Å": 6.32, "shortest_contact_between_layers_Å": 3.71}, "structure": {"free_layer": {"layer_group_in_its_standard_setting": "p312", "cell": {"a": 5.819, "b": 5.819, "gamma": 120.0}, "columns": ["element", "x", "y", "height_Å"], "atoms": [["Si", 0.0, 0.0, 0.0], ["P", 0.3333, 0.6667, -1.075], ["P", 0.3333, 0.6667, 1.075], ["S", 0.0109, 0.701, -1.544], ["S", 0.299, 0.3099, -1.544], ["S", 0.6901, 0.9891, -1.544], ["S", 0.0109, 0.3099, 1.544], ["S", 0.299, 0.9891, 1.544], ["S", 0.6901, 0.701, 1.544]], "relaxed_in": "r²SCAN+rVV10"}, "bulk_crystal": {"cell": {"a": 5.808, "c": 18.972}, "sites": [["Si", "3a", 0, 0, 0], ["P", "3a", 0, 0, 0.276], ["P", "3a", 0, 0, 0.3897], ["S", "9b", 0.0093, 0.3102, 0.0811], ["S", "9b", 0.0088, 0.6999, 0.9186]], "relaxed_in": "r²SCAN+rVV10", "starting_structure": "a calculated one from the Alexandria database"}}, "ground_state": {"method": "r²SCAN+rVV10", "program": "dft", "energy_above_hull_meV_per_atom": 41, "magnetic_order": "none"}, "notes_on_the_results": {"notes": ["The layer's gap comes out indirect, with its valence top at K and its conduction bottom at Γ, but by under 0.1 eV, too little for the method to settle.", "In HSE06, by the DFT code, at the same positions and without spin–orbit coupling, the layer's gap is 2.82 eV, direct or nearly so. The crystal's gap in HSE06 is 2.56 eV."]}, "run_times": {"this_property": ["r²SCAN+rVV10 single point, 8 runs (9 atoms): from 6 s (16 k-points, cell with vacuum) to 12 s (80 k-points) on 4 vCPUs (AMD EPYC), summing to 69 s.", "r²SCAN+rVV10 relaxation in a fixed cell, 3 runs (9 atoms, 16 k-points, cell with vacuum): from 11 s (4 steps) to 14 s (5 steps) on 4 vCPUs (AMD EPYC), summing to 37 s.", "r²SCAN+rVV10 single point with band energies (9 atoms, 16 k-points, bands at 18 k-points, cell with vacuum): 13 s on 4 vCPUs (AMD EPYC).", "r²SCAN+rVV10 single point with band energies (9 atoms, 16 k-points, bands at 40 k-points, cell with vacuum): 9 s on 16 vCPUs (AMD EPYC).", "HSE06 single point with band energies, 2 runs (9 atoms): 20 s (4×4×4 k-mesh, bands at 3 k-points) and 25 s (32 k-points, bands at 4 k-points, cell with vacuum) on 16 vCPUs (AMD EPYC).", "Together these used 22 vCPU-minutes."]}}